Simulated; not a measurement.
{"formula": "YPtAu", "space_group": "Cmcm", "property": "relaxed structure and formation energy", "method": {"name": "r²SCAN", "program": "our DFT code", "known_error": "On alloys and other crystals with few anions or none in our tests, it missed measured formation enthalpies by 0.05 eV per atom and volumes by 1.5% on average. Its competing phases and elements may have used any of our builds. Put on one zero, their energies agreed within 0.13 meV per atom in nine of ten, but about one magnetic run in fifty ended in another state."}, "notes": ["A learned potential took the relaxation's first steps, and DFT finished it. No distortion of lower symmetry was looked for, except any that an order of spins or orbitals brings, so the crystal may be unstable against one.", "The values with spin–orbit coupling rest on a further run, with no atom moved. All the others leave it out. In our tests on six compounds, our DFT code and VASP differed by 0.01 eV per atom on average in the coupling's effect on the formation energy.", "The hull is built from a list of measured and predicted phases of these elements, in the same method. Most of those were relaxed by a learned potential and then loosely by DFT, which in a few left the potential's cell as it was.", "In our tests the cohesive energies of 22 transition metals missed by 0.4 eV per atom on average, and a compound carries its elements' errors in proportion.", "The states at the Fermi level are averaged over about 0.1 eV.", "The formation energy is relative to hcp Y (ferromagnetic in r²SCAN, unlike the real metal; the moments lower that metal by about 40 meV per Y atom), fcc Pt and fcc Au.", "Our list of phases has no other structure of this formula, so none was compared."], "values": {"formation_energy_eV_per_atom": -1.035, "energy_above_hull_meV_per_atom": 33, "cohesive_energy_eV_per_atom": 5.44, "band_gap_eV": 0.0, "states_at_fermi_level_per_eV_per_atom": 0.49, "unenhanced_sommerfeld_coefficient_mJ_per_K2_per_mol_of_atoms": 1.16, "density_g_per_cm3": 12.84, "volume_Å3_per_atom": 20.73, "magnetic_order": "none", "formation_energy_with_spin_orbit_eV_per_atom": -1.01, "band_gap_with_spin_orbit_eV": 0.0, "states_at_fermi_level_with_spin_orbit_per_eV_per_atom": 0.52, "dimensions_of_bonding": 3, "is_polar": false, "nearest_neighbours_Å": {"Pt–Pt": 2.67, "Pt–Au": 2.77, "Y–Pt": 2.88}, "neighbours": {"Y": "6 Pt (4 at 2.88 and 2 at 3.43 Å), 5 Au (1 at 3.04 and 4 at 3.18 Å) and 2 Y at 3.68 Å", "Pt": "2 Pt at 2.67 Å, 1 Au at 2.77 Å and 6 Y (4 at 2.88 and 2 at 3.43 Å)", "Au": "1 Pt at 2.77 Å, 4 Au at 2.99 Å and 5 Y (1 at 3.04 and 4 at 3.18 Å)"}, "lowest_mixture_of_other_formulas": [{"formula": "YAu2", "space_group": "I4/mmm", "share_of_atoms": 0.5, "formation_energy_eV_per_atom": -0.919, "structure_is_from": "the Materials Project"}, {"formula": "YPt2", "space_group": "Cmcm", "share_of_atoms": 0.5, "formation_energy_eV_per_atom": -1.216, "structure_is_from": "our own calculations"}], "energy_above_that_mixture_meV_per_atom": 33}, "structure": {"cell": {"a": 3.679, "b": 17.412, "c": 3.883}, "sites": [["Y", "4c", 0, 0.1136, 0.25], ["Pt", "4c", 0, 0.4474, 0.25], ["Au", "4c", 0, 0.2881, 0.25]], "relaxed_in": "r²SCAN", "before_relaxation": {"source": "a calculated one from the Alexandria database", "space_group": "Cmcm", "cell": {"a": 3.679, "b": 17.544, "c": 3.931}, "sites": [["Y", "4c", 0, 0.1135, 0.25], ["Pt", "4c", 0, 0.4479, 0.25], ["Au", "4c", 0, 0.2883, 0.25]]}}, "notes_on_the_results": {"notes": ["The YPt₂ in the mixture lies 45 meV per atom below a measured form, which is in space group Fd-3m (COD 2310882).", "No lower state came from starting with parallel or opposed spins."]}, "run_times": {"relaxation_and_ground_state": ["The learned potential PET-MAD, first guess at the structure, which DFT may not use (6 atoms): 15 s on 4 vCPUs (AMD EPYC).", "Our DFT code, r²SCAN single point, 8 runs: from 9 s (6 atoms, 240 k-points, light settings) to 28 s (12 atoms, 120 k-points, spin-polarised, light settings) on 4 vCPUs (AMD EPYC), summing to 2.2 min.", "Our DFT code, r²SCAN single point, 3 runs (12 atoms, 120 k-points, spin-polarised, light settings): 11 to 14 s each on 16 vCPUs (AMD EPYC), summing to 36 s.", "Our DFT code, r²SCAN relaxation (6 atoms, 320 k-points, 6 steps): 21 s on 4 vCPUs (AMD EPYC).", "Our DFT code, r²SCAN relaxation (6 atoms, 720 k-points, 5 steps): 14 s on 16 vCPUs (AMD EPYC).", "Our DFT code, r²SCAN single point with band energies (6 atoms, 384 k-points, bands at 319 k-points): 9 s on 16 vCPUs (AMD EPYC).", "Our DFT code, r²SCAN single point with density of states (6 atoms, 216 k-points, 1,728-point k-mesh for the density of states): 15 s on 4 vCPUs (AMD EPYC).", "Our DFT code, r²SCAN+SOC single point with density of states (6 atoms, 216 k-points, 1,728-point k-mesh for the density of states): 27 s on 16 vCPUs (AMD EPYC).", "Together these used 35 vCPU-minutes."]}}